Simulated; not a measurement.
{"formula": "Sr2ZnWO6", "space_group": "P2_1/c", "property": "lattice thermal conductivity", "of": {"temperature_K": 600}, "method": {"name": "the phonons' Boltzmann equation with three-phonon, four-phonon and isotope scattering, and wave-like tunnelling between branches, on forces from r²SCAN", "program": "The DFT code, phono3py 4.13 and FourPhonon 1.3, with our own scripts for the force constants", "known_error": "In our test of r²SCAN near 300 K on 7 crystals with such strongly damped phonons, it was typically a factor of 1.4 from the measured value, and mostly too low."}, "notes": ["The conductivity is a mean over directions, for the perfect lattice as it is at 0 K, whether or not that survives to this temperature.", "The force constants were fitted to the forces in 70 randomly displaced supercells, with Born charges found by perturbation theory with r²SCAN.", "The strongest bonds set the cubic forces' share, which says little of a loosely held atom.", "The carriers' medians are weighted by the heat that each mode carries, and that of the free path needn't be the product of the other two. These medians follow whichever modes still carry the heat, so more scattering can raise them.", "Branches are counted from the lowest at each wavevector.", "The phonons' mesh has 315 wavevectors, and a listed mode's share of the heat is that of all its equivalent wavevectors together. The modes nearest Γ also stand for the longer waves that the mesh misses, so their shares, and those of the lowest frequencies, depend on the mesh. The four-phonon rates are sampled at random, so the lifetime and share of a mode that is scattered mostly that way can be far off.", "Tunnelling between branches is in the conductivity, and is left out of the shares of the heat and of the medians.", "The grains' walls are taken to scatter every phonon. The values by axis within one grain have the bulk crystal's tunnelling.", "An element's sites are numbered in the order in which the structure lists them.", "Wavevectors q are in the reciprocal axes of the conventional cell.", "The values leave out spin–orbit coupling.", "The remaining notes are on the crystal's structure and ground state.", "In a wide-gap oxide of Ti, V, Nb, Ta, Mo or W, the gap in r²SCAN is typically 0 to 15% below the measured edge of absorption, by our tests.", "With spin–orbit coupling a gap in r²SCAN is usually too narrow, so it needn't be nearer the real one than the gap without."], "caution": "Some of these results are doubtful; see the notes after them.", "values": {"conductivity_W_per_m_K": 1.7, "conductivity_by_axis_W_per_m_K": {"a": 1.8, "b": 1.7, "c": 1.7}, "principal_conductivities_W_per_m_K": [1.6, 1.7, 1.8], "isotopically_pure_conductivity_W_per_m_K": 1.7, "conductivity_in_100_nm_grains_W_per_m_K": 1.6, "conductivity_by_axis_within_one_100_nm_grain_W_per_m_K": {"a": 1.7, "b": 1.6, "c": 1.6}, "frequency_below_which_heat_is_carried_in_100_nm_grains_cm-1": {"50%": 75, "90%": 415}, "percent_of_heat_by_the_lowest_three_branches_in_100_nm_grains": 51, "lattice_thermal_diffusivity_mm2_per_s": 0.54, "isochoric_heat_capacity_MJ_per_m3_K": 3.11, "heat_carriers": {"median_free_path_nm": 3.0, "median_speed_km_per_s": 2.4, "median_lifetime_ps": 1.4, "percent_of_heat_capacity_that_carries_half_the_heat": 1.4}, "frequency_below_which_heat_is_carried_cm-1": {"50%": 68, "90%": 404}, "percent_of_heat_by_frequency_cm-1": {"0 to 100": 61, "100 to 200": 16, "200 to 300": 5, "300 to 400": 7, "400 to 500": 3, "500 to 600": 5, "over 600": 2}, "percent_of_heat_by_branch": {"1": 15, "2": 24, "3": 16, "4": 2, "5": 2, "6": 2, "7 to 60": 40}, "modes_that_carry_the_most_heat": [{"branch": 3, "at": "q = (1/7, 0, −1/5)", "equivalent_wavevectors": 2, "frequency_cm-1": 53, "speed_km_per_s": 5.8, "lifetime_ps": 5.2, "percent_of_heat": 3.8}, {"branch": 2, "at": "q = (0, 1/9, 0)", "equivalent_wavevectors": 2, "frequency_cm-1": 22, "speed_km_per_s": 3.3, "lifetime_ps": 18, "percent_of_heat": 3.0}, {"branch": 3, "at": "q = (0, 1/9, 0)", "equivalent_wavevectors": 2, "frequency_cm-1": 37, "speed_km_per_s": 5.4, "lifetime_ps": 5.3, "percent_of_heat": 2.4}, {"branch": 3, "at": "q = (1/7, 0, 0)", "equivalent_wavevectors": 2, "frequency_cm-1": 61, "speed_km_per_s": 5.5, "lifetime_ps": 3.4, "percent_of_heat": 2.2}, {"branch": 2, "at": "q = (0, 0, 1/5)", "equivalent_wavevectors": 2, "frequency_cm-1": 27, "speed_km_per_s": 3.3, "lifetime_ps": 9.1, "percent_of_heat": 2.1}, {"branch": 2, "at": "q = (1/7, 1/9, −1/5)", "equivalent_wavevectors": 4, "frequency_cm-1": 35, "speed_km_per_s": 3.0, "lifetime_ps": 6.4, "percent_of_heat": 2.0}, {"branch": 3, "at": "q = (0, 0, 1/5)", "equivalent_wavevectors": 2, "frequency_cm-1": 46, "speed_km_per_s": 5.3, "lifetime_ps": 3.0, "percent_of_heat": 1.8}, {"branch": 1, "at": "q = (1/7, 1/9, −1/5)", "equivalent_wavevectors": 4, "frequency_cm-1": 34, "speed_km_per_s": 3.1, "lifetime_ps": 4.7, "percent_of_heat": 1.6}], "heat_capacity_weighted_anharmonic_linewidth_percent_of_frequency": 7.9, "cubic_forces_at_classical_thermal_displacements_percent_of_harmonic": 21, "four_phonon_percent_of_heat_carrying_phonons_scattering": 20, "tunnelling_percent_of_conductivity": 43}, "structure": {"cell": {"a": 5.627, "b": 5.607, "c": 9.713, "beta": 125.35}, "sites": [["Sr", "4e", 0.2524, 0.017, 0.7495], ["Zn", "2a", 0, 0, 0], ["W", "2d", 0.5, 0, 0.5], ["O", "4e", 0.2077, 0.0063, 0.2609], ["O", "4e", 0.2666, 0.7173, 0.0273], ["O", "4e", 0.3125, 0.2373, 0.0279]], "relaxed_in": "r²SCAN", "starting_structure": "a measured one from the Crystallography Open Database"}, "ground_state": {"method": "r²SCAN", "program": "dft", "energy_above_hull_meV_per_atom": 0, "magnetic_order": "none"}, "notes_on_the_results": {"notes": ["The direction of the lowest principal value lies 16° from the normal to a and b.", "The conductivity would be 16% higher without four-phonon scattering, and unchanged in the relaxation-time approximation.", "Our own correction for the longest sound waves, which phono3py's mesh samples poorly, gives 8% of the conductivity.", "Tunnelling isn't calculated again for the mean values without four-phonon scattering, with one isotope of each element and in grains, but is held at 0.73 W/(m K).", "By the fitted force constants, the lowest optical mode at Γ is 73 cm⁻¹, with 56% of its kinetic energy on Sr and 44% on O (21% on O2 and 21% on O3); and the lowest mode of the waves that double the cell, at q = (0, 0, 1/2), is 53 cm⁻¹, moving the atoms mostly along b, with 46% of its kinetic energy on Sr, 24% on O (12% on O3 and 11% on O2) and 22% on W.", "At 600 K its phonons are strongly damped. Heat then also shifts their frequencies, which is left out, and can change the value by a third or more.", "A separate calculation of its harmonic spectrum, by frozen waves, found no imaginary mode at its own wavevectors."]}, "run_times": {"this_property": ["Drawing of randomly displaced supercells: 2 s on 4 vCPUs (AMD EPYC).", "r²SCAN single point, 74 runs: from 11 s (60 atoms, 2×2×2 k-mesh) to 29 s (100 atoms, 2×2×2 k-mesh) on 16 vCPUs (AMD EPYC), summing to 20 min.", "r²SCAN DFPT permittivity and Born charges with their ground state (20 atoms, 36 k-points, further k-points of its own for the field's response): 20 s on 16 vCPUs (AMD EPYC).", "phono3py and FourPhonon, phonon Boltzmann transport with three-phonon scattering and randomly sampled four-phonon processes, after a fit of force constants to given forces (20 atoms, 315 three-phonon q-points): 4.8 min on 16 vCPUs (Intel Xeon).", "Together these used 6.8 vCPU-hours."]}}